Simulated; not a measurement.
{"material": "GaN with In on 16.7% of the cation sites, as a (0001) film at -2% biaxial strain", "series": ["GaN with 8 X on cation sites, in a cell of 48 formula units, as a film at -2% strain: the element X changes", "GaN with n In on cation sites, in a cell of 48 formula units, as a film at -2% strain: the number n changes", "GaN with 8 In on cation sites, in a cell of 48 formula units, as a film: the strain changes"], "method": "Plane-wave PAW DFT in our DFT code, with static nuclei, in a neutral periodic cell of 48 formula units, Ga40In8N48. Structures were searched with the learned potential PET-MAD, which also proposed the steps, and relaxed on r²SCAN+rVV10's forces at the k-point (¼, ¼, ¼). Values in r²SCAN, PBEsol and LDA are each relaxed again in that functional, on its own lattice, and HSE06's are single points on the r²SCAN+rVV10 structures. Energies, gaps and charges are taken on four k-points that include Γ, after a search for lower electronic states, which also tries spin in the main method, and in the others if the gap is narrow. A gap is between the last filled and the first empty level there, a defect's included. The smooth cutoff is centred at 570 eV, or 510 eV in HSE06. The film is a bulk cell with no surfaces, whose plane is held at this strain from the same composition's stress-free wurtzite phase (positive is tensile). Its height is free. The cations are in one fixed quasi-random arrangement. Coordinations are Hoppe's effective ones, with their weighted bond lengths. The layered structure is the wurtzite's own cell, relaxed with each column's mean buckling held at zero, so it needn't be a minimum. Two cells' levels are lined up by the mean electrostatic potential at their N atoms. There is no vibrational, surface or interface energy.", "known_errors": ["The checks against measurements give mean differences, for r²SCAN+rVV10 unless another method is named. Our marks were set beforehand. A value's is in brackets, and changes between compositions or stresses have to be within 50% of their size, with 80% going the right way.", "The lattice constant a, against AlScN and GaScN films: 0.8% off on 13 values (mark 1%); the changes are 31% off; 9 of 9 go the right way. This met our marks.", "The ratio c/a, against AlScN, AlBN, GaScN and ZnMgO films: 0.9% off on 20 values (mark 1.5%); the changes are 33% off; 12 of 12 go the right way. This met our marks.", "The HSE06 gap, against AlScN, AlBN, AlYN and ZnMgO films: 12% off on 13 values (mark 10%); the changes are 39% off; 7 of 8 go the right way. This missed our marks.", "The dopant's share past which rock salt is lower than wurtzite, against where it first appears in films: 33% off on 4 values (mark 25%). This missed our marks. It's 49% against 35 to 40% in AlScN, 37% against 58% in ZnMgO, and 19% against 30% in AlCrN.", "Other dopants weren't checked, nor the effects of vacancies or strain.", "VASP's r²SCAN+rVV10 differs by 1% on 7 energies (of 339 meV per formula unit on average).", "In undoped crystals, on 33 energies (of 350 meV per formula unit on average), the differences from the RPA are 3% for r²SCAN+rVV10, 5% for r²SCAN, 9% for PBEsol, 6% for LDA and 4% for HSE06.", "A doped cell's stress-free phases are searched twice, the second time harder. So a lower form may remain.", "Another quasi-random arrangement of the dopants changed 36 energies between phases by 5% on average, and 27 meV per formula unit at most."], "energy_over_the_wurtzite_phase_meV_per_formula_unit": {"layered hexagonal (held flat)": {"r²SCAN+rVV10": 646.5, "r²SCAN": 621.7, "PBEsol": 610.6, "LDA": 647.8, "HSE06": 632.5, "methods_agree_on_the_sign": "yes"}}, "lowest_of_these": {"r²SCAN+rVV10": "wurtzite", "r²SCAN": "wurtzite", "PBEsol": "wurtzite", "LDA": "wurtzite", "HSE06": "wurtzite"}, "changes": {"from": "GaN with In on 16.7% of the cation sites, as a (0001) film at 0% biaxial strain", "the layered hexagonal (held flat) phase's energy over the wurtzite phase's, in meV per formula unit": {"r²SCAN+rVV10": 94.2, "r²SCAN": 79.6, "PBEsol": 83.6, "LDA": 93.3, "HSE06": 81.1, "methods_agree_on_the_sign": "yes"}, "the wurtzite phase's gap, in eV": {"r²SCAN+rVV10": 0.03, "r²SCAN": 0.04, "PBEsol": 0.03, "LDA": 0.03, "HSE06": 0.05, "methods_agree_on_the_sign": "too close to tell"}, "the wurtzite phase's last filled and first empty levels, in eV": {"HSE06": [0.06, 0.11]}}, "phases": {"wurtzite": {"search": "PET-MAD relaxed 17 starts, of which 17 kept this phase, and r²SCAN+rVV10 refined 1.", "r²SCAN+rVV10": {"a_A": 3.172, "c_A": 5.319, "c_over_a": 1.677, "mean_u": 0.3715, "least_and_most_buckling_of_a_column_A": [0.53, 0.75], "volume_per_cation_site_A3": 23.17, "by_element": {"Ga": {"coordination": 4.0, "bond_A": 1.934, "bader_charge_e": 1.67}, "In": {"coordination": 4.0, "bond_A": 2.101, "bader_charge_e": 1.57}, "N": {"coordination": 3.9, "bond_A": 1.951, "bader_charge_e": -1.65}}, "mean_stress_in_the_plane_GPa": -8.8}, "r²SCAN": {"a_A": 3.179, "c_A": 5.329}, "PBEsol": {"a_A": 3.176, "c_A": 5.329}, "LDA": {"a_A": 3.146, "c_A": 5.284}, "gap_eV": {"r²SCAN+rVV10": 1.81, "r²SCAN": 1.81, "PBEsol": 1.37, "LDA": 1.57, "HSE06": 2.68}}, "layered hexagonal (held flat)": {"r²SCAN+rVV10": {"a_A": 3.172, "c_A": 5.619, "c_over_a": 1.772, "mean_u": 0.5, "least_and_most_buckling_of_a_column_A": [0.0, 0.0], "volume_per_cation_site_A3": 24.47, "by_element": {"Ga": {"coordination": 3.1, "bond_A": 1.837, "bader_charge_e": 1.65}, "In": {"coordination": 3.6, "bond_A": 2.067, "bader_charge_e": 1.63}, "N": {"coordination": 3.0, "bond_A": 1.856, "bader_charge_e": -1.65}}, "mean_stress_in_the_plane_GPa": -19.9}, "r²SCAN": {"a_A": 3.179, "c_A": 5.792}, "PBEsol": {"a_A": 3.176, "c_A": 5.763}, "LDA": {"a_A": 3.146, "c_A": 5.586}, "gap_eV": {"r²SCAN+rVV10": 1.89, "r²SCAN": 1.77, "PBEsol": 1.32, "LDA": 1.62, "HSE06": 2.72}, "last_filled_and_first_empty_levels'_shifts_from_the_wurtzite_phase_eV": {"HSE06": [-0.25, -0.21]}}}, "r²SCAN+rVV10_structure_of_the_wurtzite_phase": {"cell_A": [[9.515, 0.0, 0.0], [0.0, 10.987, 0.0], [0.0, 0.0, 10.637]], "fractional_positions": {"Ga": "0.0012 0.0006 0.9989; 0.1646 0.2481 0.9989; 0.9994 0.1637 0.2482; 0.1629 0.4117 0.2468; 0.9963 0.0006 0.4987; 0.1614 0.2499 0.4983; 0.9987 0.1664 0.7489; 0.1608 0.4115 0.7531; 0.0026 0.5014 0.9965; 0.1621 0.7524 0.0009; 0.0017 0.6700 0.2487; 0.1628 0.9207 0.2458; 0.9983 0.5007 0.5037; 0.1587 0.7542 0.4997; 0.9981 0.6668 0.7493; 0.1603 0.9200 0.7530; 0.3305 0.9998 0.9992; 0.4996 0.2494 0.0032; 0.3307 0.1690 0.2460; 0.5021 0.4084 0.2468; 0.5036 0.2472 0.4952; 0.3308 0.1647 0.7519; 0.3297 0.4955 0.0060; 0.5000 0.7505 0.9977; 0.4995 0.9226 0.2507; 0.5056 0.7539 0.5055; 0.5020 0.9199 0.7504; 0.8343 0.2514 0.9953; 0.6689 0.1643 0.2529; 0.6718 0.9989 0.4993; 0.8343 0.2485 0.5033; 0.6686 0.1647 0.7456; 0.8370 0.4173 0.7504; 0.6670 0.5007 0.9977; 0.8384 0.7490 0.9961; 0.8382 0.9176 0.2521; 0.6709 0.4995 0.5056; 0.8360 0.7497 0.5033; 0.6723 0.6703 0.7506; 0.8371 0.9162 0.7462", "In": "0.3314 0.0015 0.5004; 0.5030 0.4094 0.7547; 0.3314 0.6686 0.2485; 0.3319 0.4964 0.4957; 0.3297 0.6714 0.7549; 0.6686 0.0005 0.0011; 0.8371 0.4143 0.2519; 0.6685 0.6704 0.2527", "N": "0.9988 0.0019 0.1827; 0.1627 0.2475 0.1826; 0.9973 0.1652 0.4341; 0.1490 0.4108 0.4287; 0.9989 0.0033 0.6830; 0.1651 0.2473 0.6846; 0.9993 0.1659 0.9331; 0.1655 0.4135 0.9369; 0.0123 0.5083 0.1787; 0.1548 0.7596 0.1813; 0.9982 0.6643 0.4345; 0.1521 0.9144 0.4279; 0.0016 0.5006 0.6878; 0.1512 0.7597 0.6819; 0.0023 0.6653 0.9322; 0.1653 0.9174 0.9366; 0.3317 0.0027 0.1861; 0.5024 0.2427 0.1863; 0.3312 0.1810 0.4284; 0.5168 0.4111 0.4310; 0.3303 0.9979 0.6990; 0.4987 0.2330 0.6773; 0.3332 0.1674 0.9372; 0.4980 0.4164 0.9515; 0.3329 0.4849 0.1893; 0.5009 0.7663 0.1762; 0.3332 0.6824 0.4483; 0.5125 0.9136 0.4328; 0.3205 0.4924 0.6917; 0.5124 0.7570 0.6866; 0.3301 0.6640 0.9551; 0.4883 0.9124 0.9310; 0.6699 0.9993 0.1993; 0.8334 0.2369 0.1784; 0.6707 0.1649 0.4370; 0.8342 0.4152 0.4504; 0.6703 0.9990 0.6856; 0.8338 0.2510 0.6871; 0.6654 0.1794 0.9278; 0.8352 0.4186 0.9359; 0.6565 0.4951 0.1772; 0.8458 0.7573 0.1789; 0.6685 0.6654 0.4508; 0.8347 0.9137 0.4368; 0.6779 0.5060 0.6873; 0.8362 0.7511 0.6861; 0.6680 0.6678 0.9357; 0.8463 0.9111 0.9283"}}, "run_times": ["one phase's search with PET-MAD, and its r²SCAN+rVV10 relaxations in our DFT code, 2 runs (96 atoms): 154 to 179 s each on 4 vCPUs (AMD EPYC).", "one phase's r²SCAN+rVV10 relaxations in our DFT code as a clamped film, with starts and steps from PET-MAD (96 atoms): 94 s on 8 vCPUs (Intel Xeon).", "one route's r²SCAN+rVV10 relaxations and elastic bands in our DFT code, with starts and steps from PET-MAD (96 atoms): 2,050 s on 8 vCPUs (AMD EPYC 9755).", "r²SCAN+rVV10 single points in our DFT code, with a search for lower electronic states and Bader charges (96 atoms): 433 s on 8 vCPUs (AMD EPYC 9755).", "the phases, bands and saddle relaxed again in r²SCAN, in our DFT code, with steps from PET-MAD (96 atoms): 1,097 s on 8 vCPUs (AMD EPYC 9755).", "r²SCAN single points in our DFT code, with a search for lower electronic states (96 atoms): 97 s on 8 vCPUs (AMD EPYC 9755).", "the phases, bands and saddle relaxed again in PBEsol, in our DFT code, with steps from PET-MAD (96 atoms): 417 s on 8 vCPUs (AMD EPYC 9755).", "PBEsol single points in our DFT code, with a search for lower electronic states (96 atoms): 92 s on 8 vCPUs (AMD EPYC 9755).", "the phases, bands and saddle relaxed again in LDA, in our DFT code, with steps from PET-MAD (96 atoms): 520 s on 8 vCPUs (AMD EPYC 9755).", "LDA single points in our DFT code, with a search for lower electronic states (96 atoms): 85 s on 8 vCPUs (AMD EPYC 9755).", "HSE06 single points in our DFT code, with a search for lower electronic states (96 atoms): 30 s on one H100."]}